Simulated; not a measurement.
{"formula": "Ca2PdCuSb2", "space_group": "P-6m2", "property": "optical response and colour of a metal", "method": {"name": "r²SCAN", "program": "dft", "known_error": "In our tests on 21 metals, its reflectance near 633 nm missed the measured one by 4 percentage points in the median, but by 19 to 28 in copper, TiN and AuAl₂, and in an earlier test by 38 in VN."}, "notes": ["The spectrum is that of independent particles, without local fields or spin–orbit coupling. The free electrons' damping isn't calculated, but taken as 0.1 eV. The transitions between bands are smeared by 0.1 eV, and their lifetimes, which would smooth peaks and dips, are left out.", "A reflectance is a flat surface's at normal incidence, and the colour is that of its mirror reflection in daylight. They and ε are means over polarisations. The film is free-standing and has that mean ε, and the sunlight is AM1.5G. The sphere is far smaller than the wavelength, and a value for a range is a mean over photon energy.", "The lowest plasmon is taken as the first energy at which ε₁ rises through zero with an ε₂ under 2, or under 5 if that zero is sharp. The strongest peak of energy loss can lie far higher."], "structure": {"cell": {"a": 4.446, "c": 8.506}, "sites": [["Ca", "2g", 0, 0, 0.2489], ["Pd", "1c", "1/3", "2/3", 0], ["Cu", "1f", "2/3", "1/3", 0.5], ["Sb", "1d", "1/3", "2/3", 0.5], ["Sb", "1e", "2/3", "1/3", 0]], "relaxed_in": "r²SCAN", "starting_structure": "a calculated one from the Open Quantum Materials Database"}, "values": {"unscreened_plasma_energy_of_free_electrons_eV": 3.71, "least_unscreened_plasma_energy_over_polarisations_eV": 0.64, "polarisation_of_plasmon_and_onset": "across c", "lowest_plasmon_eV": 1.36, "interband_onset_eV": null, "width_of_clear_window_above_plasmon_eV": 0.0, "reflectance_percent": {"450 nm": 41, "550 nm": 40, "633 nm": 41, "650 nm": 41}, "permittivity_at_633_nm": {"ε1": 5.5, "ε2": 13}, "interband_ε2": {"0.5 eV": 13, "0.75 eV": 11, "1 eV": 5.9, "1.25 eV": 4.4, "1.5 eV": 9.6, "2 eV": 12, "3 eV": 10, "5 eV": 7.0}, "colour_CIELAB": {"L*": 70, "a*": 2, "b*": -2, "C*": 2}, "sunlight_absorbed_by_an_opaque_piece_percent": 55, "daylight_through_a_10_nm_film_percent": 35, "width_of_hyperbolic_range_eV": 0.45, "absorption_of_a_small_sphere_in_water_um2_per_um3": {"400 to 700 nm": 17, "700 to 1350 nm": 9.0}, "mean_interband_ε2_from_800_to_2500_nm": 8.0}, "ground_state": {"method": "r²SCAN", "program": "dft", "energy_above_hull_meV_per_atom": 29, "magnetic_order": "none"}, "notes_on_the_results": {"notes": ["The free electrons' plasma energy is 3.71 eV (4.5 across c and 0.6 along c). The plasmon is given for light polarised across c, where the crystal conducts best. With the transitions between bands, the lowest plasmon lies at 1.36 eV, where that polarisation's ε₁ rises through zero and ε₂, with the free electrons' part, is 3.6. With such a loss a zero counts only if its width is under a fifth of its energy, and this one's width is 0.18 eV, which depends on the assumed damping. By axis, the lowest plasmons are: 1.36 eV across c and 4.32 eV (a zero at 0.13 eV is too damped) along c.", "Up to 8 eV, the mean ε₂ of the transitions between bands has local peaks of 13 at 0.5 eV, 13 at 1.9 eV and 9.0 at 4.2 eV. For light polarised across c, the ε₂ of the transitions between bands is already over 1 at 0.3 eV, the lowest energy that is looked at, so no onset is given. It is over 1 at the plasmon, so no clear window, in which it would stay under 1, opens there.", "At 633 nm, depending on the polarisation, it reflects 43% across c and 38% along c, a contrast of 5 points.", "Between 0.5 and 5 eV, a small sphere of it in water absorbs with its most prominent peak at 1.29 eV, where its cross-section for each volume is 22 μm² per μm³ and ε is −3.0 + 4.1i for the polarisation that absorbs most. By 5 eV that cross-section has risen further, to 63. The sphere's plasmon needs ε₁ near −3.5 and a small ε₂.", "From 0.3 eV, the lowest energy that is looked at, to 0.75 eV the crystal is hyperbolic: ε₁ is negative for one polarisation and positive for another, and in both larger in size than ε₂. The loss matters least at 0.30 eV, where ε is −173 + 82i across c and 11 + 1.5i along c. Its upper end is set by the negative ε₁, and just beyond it ε is −22 + 22i across c. The next widest such range is from 0.81 to 1.24 eV."]}, "run_times": {"this_property": ["r²SCAN single point with independent-particle optics (6 atoms, 500 k-points, 100 bands, k·p interpolation between the k-points): 67 s on 4 vCPUs (AMD EPYC)."]}}